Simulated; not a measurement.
{"formula": "BaWTeO5F2", "space_group": "P2_1/c", "property": "point defect", "of": {"defect": "Ba vacancy"}, "method": {"name": "r²SCAN supercell at one k-point, searched from several starting structures in PBEsol, corrected for its size, and set against HSE06's band edges", "program": "VASP 6.6.1, with our DFT code for the band edges and the permittivity, and pydefect 0.10.1 for the correction"}, "notes": ["Charges from +2 to −2 were calculated, in a supercell of 80 atoms whose images lie 11.0 Å apart. There, at one mean-value k-point, away from Γ, VASP relaxed 53 defect structures with PBEsol, and then, with r²SCAN, the best at each charge that the defect held. A relaxation stops, often at its first step in the second functional, once it is predicted to gain under 4 meV more in the first or 8 meV in the second, and that gain is counted. One that runs out of steps may have up to 50 meV left. The size correction (after Kumagai and Oba) uses a static permittivity of 8 to 27 by axis.", "The band edges are HSE06's, by our DFT code, 4.5 eV apart. Aligned by the mean electrostatic potential, HSE06's valence-band top lies 0.53 eV below r²SCAN's, and its conduction-band bottom 0.42 eV above r²SCAN's, whose gap is 3.58 eV with the supercell's settings. These values leave out spin–orbit coupling, which narrows the ground state's gap by 0.05 eV. Unless it is said below, a deep level stays put while those edges move, so its depth changes by that edge's shift.", "Each charge's spin was chosen at a k-point that splits degenerate levels, and in PBEsol unless another came close there, so a higher one may be the true one. Only the nearest neighbours are listed, so longer bonds may be left out.", "The remaining notes are on the crystal's structure and ground state.", "In a wide-gap oxide of Ti, V, Nb, Ta, Mo or W, the gap in r²SCAN is typically 0 to 15% below the measured edge of absorption, by our tests."], "caution": "Some of these results are doubtful; see the notes after them.", "structure": {"cell": {"a": 5.488, "b": 9.968, "c": 12.33, "beta": 115.14}, "sites": [["Ba", "4e", 0.0793, 0.044, 0.3378], ["W", "4e", 0.3875, 0.2349, 0.641], ["Te", "4e", 0.4287, 0.6114, 0.5714], ["O", "4e", 0.2657, 0.736, 0.7684], ["O", "4e", 0.2885, 0.0984, 0.15], ["O", "4e", 0.2925, 0.1617, 0.7588], ["O", "4e", 0.2897, 0.5147, 0.408], ["O", "4e", 0.4083, 0.2495, 0.9852], ["F", "4e", 0.0002, 0.6715, 0.9718], ["F", "4e", 0.4163, 0.0309, 0.5999]], "relaxed_in": "r²SCAN", "starting_structure": "a measured one from the Crystallography Open Database"}, "values": {"stable_charges": null, "transition_levels": null, "formation_energy_with_fermi_level_at_valence_band_top_eV": null, "formation_energy_with_fermi_level_in_mid_gap_eV": null}, "ground_state": {"method": "r²SCAN", "program": "our DFT code", "energy_above_hull_meV_per_atom": 0, "magnetic_order": "none"}, "notes_on_the_results": {"notes": ["The defect's levels aren't settled, since at a charge of +2 and 0 the whole cell rearranged. Started from the same rearrangement, the perfect supercell gains nothing that matters in PBEsol, so the rearrangement is the defect's own, and reaches too far for this cell.", "The study goes on without counting those runs of the defect, so none of the numbers below is settled. As the Fermi level rises through the gap, the defect's charge goes from +2 to 0, then −1, then −2. (+2/0) isn't settled: at a charge of +1, a further electron may well be held like the one before it, but this method can't show by how much. Whatever that state's energy, the charges +2 and 0 cross 1.08 eV above the valence-band top and 3.46 eV below the conduction-band bottom. The charge of 0 may not be stable at all, since the state at a charge of +1 may lie lower. (0/−1) lies 1.26 eV above the valence-band top and 3.28 eV below the conduction-band bottom. (−1/−2) lies 1.37 eV above the valence-band top and 3.16 eV below the conduction-band bottom: its hole traps itself on and around one Te (one with 5 O neighbours). That comes from the closed shell's own orbital, counted from the band edge, which avoids the self-interaction that spreads such a carrier. This level moves with that edge, so HSE06's shift is no part of its depth. In our tests a carrier that spreads this far over its neighbours came out 0.2 to 0.3 eV too deep in a cell of the usual size.", "At a charge of −2, its 5 nearest F (at first 2.65 to 3.21 Å away) move by up to 0.3 Å outwards, and its 6 nearest O (at first 2.78 to 3.21 Å away) move about 0.1 Å outwards. At a charge of 0, its 5 nearest F (at first 2.65 to 3.21 Å away) move about 0.2 Å outwards, and its 6 nearest O (at first 2.78 to 3.21 Å away) move by up to 0.2 Å outwards and 0.2 Å inwards. At a charge of +2, with two unpaired electrons and 99% of the atoms' spin on two O, one O atom nearby moves 2.4 Å, into the empty site, and then has 1 O at 1.22 Å, while one other O atom moves 1.5 Å towards the site. At a charge of −1 the defect has the trapped hole. 29% of its orbital is on one Te, with 45% in all on four O nearby. The Te's 5 bonds to O, of 1.90 to 2.53 Å, shorten by between 0.02 and 0.27 Å.", "Formation energy, not settled: 1.52 eV with the Fermi level in mid-gap (1.27 eV at the valence-band top and −3.02 eV at the conduction-band bottom), under the conditions of growth that favour the defect most, with a chemical potential, counted from the element at 0 K, of −7.49 eV for Ba, in equilibrium with O₂ gas at 1000 K and 1 bar, solid WO₃ from the Materials Project, solid BaTe₂F₁₀ from the Materials Project and solid Te₂O₃F₂ from the Materials Project. Under the conditions that favour it least, it costs 1.31 eV more. Where the energy is below zero, the defect would form until it had moved the Fermi level.", "At a charge of −1 the defect can capture an electron from the conduction-band bottom, which frees 3.16 eV. Its luminescence isn't settled, since its levels aren't, so these numbers are only for information. The atoms then move, by 4.8 amu^½ Å in mass-weighted distance, and give 1.27 eV to phonons, so the emission peaks at 1.89 eV. Of that relaxation, 0.42 eV is the correction for the cell's size, mostly for the ions' polarisation beyond it. The motion and its forces are only those within the cell. By the forces that set off that motion, the phonons' mean energy is 65 meV, and so the Huang–Rhys factor is 20. That makes the band 0.68 eV wide at half its height in the cold, and 0.73 eV at 300 K. The two states' parabolas cross 0.70 eV up, which is the classical barrier to capture without light. Any error in HSE06's gap passes into these energies.", "At a charge of +2, +1 and 0 at least one starting structure didn't settle, or rearranged the whole cell, and is left out. At a charge of 0 or above, the vacancy's holes can bond the anions around it in many ways. So further starting structures brought those anions together, or moved one towards the empty site. The most promising new structures, if any, were also relaxed in r²SCAN, and count where it finds them clearly lower. A still lower one isn't ruled out.", "These further numbers aren't settled. States at a charge of +2 and 0 aren't counted, since the whole cell rearranged. A state at a charge of +1 isn't counted, since this method can't put a further, loosely held hole on the same footing as the trapped first one. If they are counted, then by r²SCAN's own states, at +2, +1, 0, −1 and −2, without the trapped one, (+2/0) lies 1.36 eV above the valence-band top, (0/−2) lies 1.94 eV above the valence-band top and the metastable (+2/+1) lies 1.42 eV below the conduction-band bottom."], "on_the_method": {"known_error": "This sort of defect wasn't checked systematically, but donors' levels deeper than 0.1 eV were 0.4 eV from measured ones on average, and anion vacancies' 0.6 eV; formation energies were 0.5 eV off for Schottky and Frenkel pairs, nearly all in halides, and a like calculation of neutral oxygen vacancies was 0.8 eV off."}}, "run_times": {"this_property": ["Our DFT code, r²SCAN single point (40 atoms, 16 k-points): 24 s on 4 vCPUs (AMD EPYC).", "Our DFT code, HSE06 single point with band energies (40 atoms, 8 k-points, bands at 1 k-point): 5.1 min on 16 vCPUs (AMD EPYC).", "Our DFT code, r²SCAN single point with band energies (40 atoms, 45 k-points, bands at 4 k-points): 18 s on 16 vCPUs (AMD EPYC).", "Our DFT code, r²SCAN DFPT Γ-point phonons, permittivity and Born charges with their ground state (40 atoms, 16 k-points, further k-points of its own for the field's response): 2.2 min on 16 vCPUs (AMD EPYC).", "pydefect, finite-size charge corrections, 38 runs: 2 to 7 s each on 4 vCPUs (AMD EPYC), summing to 1.9 min.", "Its runs, timed or not, include those on the perfect crystal, and any on an element, but not those behind its hull of competing phases."]}}